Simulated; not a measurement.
{"formula": "NiCr2TiO6", "space_group": "R3", "property": "refractive index and optical absorption", "method": {"name": "r²SCAN+U by independent particles, moved to HSE06's gap, without excitons, local fields, phonons or spin–orbit coupling", "program": "dft", "known_error": "We have no test on magnets, and in our tests on 54 other crystals with direct gaps over 1.2 eV, it missed the refractive index measured below the gap by 3% on average."}, "notes": ["In a magnet one shift for all transitions is crude, and those within an ion's own shell, which colour many such crystals, are missing.", "The onsets share the error of HSE06's gap. In our tests on 44 magnetic insulators of 3d metals, HSE06 missed the measured gap, mostly an edge of absorption, by 0.7 eV on average, and was usually too wide.", "Coordinates of k are in the reciprocal axes of the conventional cell.", "The remaining notes are on the crystal's structure and ground state.", "In our tests on oxides, the gap in r²SCAN with a U missed measured ones by 0.5 eV on average, and was about as often too wide as too narrow.", "r²SCAN+U can choose the wrong magnetic order, or give one to a crystal that really has none."], "structure": {"cell": {"a": 5.01, "c": 13.675}, "sites": [["Ni", "3a", 0, 0, 0], ["Cr", "3a", 0, 0, 0.2029], ["Cr", "3a", 0, 0, 0.6997], ["Ti", "3a", 0, 0, 0.4987], ["O", "9b", 0.0013, 0.3136, 0.1072], ["O", "9b", 0.0416, 0.6777, 0.2697]], "relaxed_in": "r²SCAN+U (U = 2.4 eV on Ni, 1 eV on Cr and 1.4 eV on Ti)", "starting_structure": "a calculated one from the Alexandria database"}, "values": {"refractive_index_at_long_wavelengths": 2.27, "electronic_permittivity": 5.15, "refractive_index_at_589_nm": 2.35, "refractive_index_at_589_nm_by_polarisation": {"across c": 2.36, "along c": 2.33}, "birefringence_at_long_wavelengths": 0.029, "birefringence_at_589_nm": 0.029, "abbe_number": 20, "onset_of_direct_absorption_at_1_per_μm_eV": 3.92, "onset_above_band_gap_eV": 0.08, "onset_of_direct_absorption_at_10_per_μm_eV": 4.0, "direct_absorption_at_589_nm_per_μm": 0, "efficiency_of_an_ideal_solar_cell_0.5_μm_thick_by_direct_absorption_percent": 0.1}, "ground_state": {"method": "r²SCAN+U", "program": "dft", "energy_above_hull_meV_per_atom": 16, "magnetic_order": "ferrimagnetic"}, "notes_on_the_results": {"notes": ["Every transition is moved up by 1.29 eV, which makes the least direct gap 3.92 eV, as in HSE06. The band gap in HSE06 is 3.84 eV, and without a phonon or the flip of a spin nothing is absorbed between the two.", "The transition across r²SCAN+U's least direct gap, at a point near k = (0.05, 0.33, 1.1), is weak: its Kane energy 2|p|²/m is 0.09 eV, as a mean over polarisations (0.05 across c and 0.17 along c). The first transition at that point whose mean Kane energy is 1 eV or more lies 2.86 eV higher. But absorption is strong just above that gap, so the transition across the least direct gap doesn't describe the edge.", "Up to 11 eV, the mean ε₂, smoothed, has peaks of 3.2 at 4.3 eV, 4.5 at 5.1 eV and 7.1 at 7.6 eV."]}, "run_times": {"this_property": ["HSE06 single point with band energies (10 atoms, 4×4×4 k-mesh, bands at 5 k-points, spin-polarised): 36 s on 16 vCPUs (AMD EPYC).", "r²SCAN+U single point with independent-particle optics, 2 runs (10 atoms, 432 k-points, spin-polarised): 76 s (1 k-point for the optics, 35 empty bands) and 2.4 min (45 empty bands) on 16 vCPUs (AMD EPYC).", "Together these used 67 vCPU-minutes."]}}